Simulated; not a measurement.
{"formula": "Mg3HgS4", "space_group": "Pmn2_1", "property": "point defect", "of": {"defect": "N on S's site", "site": ["S", "4b", 0.2413, 0.3389, 0.1282]}, "method": {"name": "r²SCAN supercell at one k-point, searched from several starting structures in PBEsol, corrected for its size, and set against HSE06's band edges", "program": "VASP 6.6.1, with our DFT code for the band edges and the permittivity, and pydefect 0.10.1 for the correction", "known_error": "Twenty-four acceptors' levels were 0.26 eV from measured ones on average, and mostly too deep; formation energies were 0.5 eV off for Schottky and Frenkel pairs, nearly all in halides, and a like calculation of neutral oxygen vacancies was 0.8 eV off."}, "notes": ["N₂ is taken as no richer than at 1000 K and 1 bar, and all else is at 0 K.", "The remaining notes are on the crystal's structure and ground state.", "The gap in r²SCAN is typically 20 to 30% too narrow, by our tests."], "caution": "Some of these results are doubtful; see the notes after them.", "values": {"host_band_gap_eV": 3.22, "stable_charges": [3, 2, 1, -1], "further_charges_may_be_stable": true, "transition_levels": [{"charges": "+3/+2", "above_valence_band_eV": 0.23, "below_conduction_band_eV": 2.99}, {"charges": "+2/+1", "above_valence_band_eV": 0.52, "below_conduction_band_eV": 2.7}, {"charges": "+1/-1", "above_valence_band_eV": 1.1, "below_conduction_band_eV": 2.12}], "formation_energy_with_fermi_level_at_valence_band_top_eV": {"+3": 2.31, "+2": 2.54, "+1": 3.06, "-1": 5.26}, "formation_energy_with_fermi_level_in_mid_gap_eV": 3.65, "growth_for_these_energies": {"favours_the_defect": "most", "chemical_potentials_from_elements_at_0_K_eV": {"N": -1.03, "S": -0.48}, "in_equilibrium_with": ["the phases into which the crystal would decompose, in its place", "elemental Hg", "N₂ gas at 1000 K and 1 bar", "solid HgS from the Materials Project"]}, "unpaired_electrons": {"+3": 0, "+2": 1, "+1": 0, "-1": 0}}, "structure": {"cell": {"a": 8.114, "b": 7.025, "c": 6.585}, "sites": [["Mg", "2a", 0, 0.1684, 0], ["Mg", "4b", 0.2501, 0.6662, 0.0005], ["Hg", "2a", 0, 0.8333, 0.4975], ["S", "2a", 0, 0.1791, 0.6277], ["S", "2a", 0, 0.8351, 0.1064], ["S", "4b", 0.2413, 0.3389, 0.1282]], "relaxed_in": "r²SCAN", "starting_structure": "a calculated one from the Alexandria database"}, "ground_state": {"method": "r²SCAN", "program": "our DFT code", "energy_above_hull_meV_per_atom": 29, "magnetic_order": "none"}, "notes_on_the_results": {"notes": ["Charges from +3 to −1 were calculated, in a supercell of 48 atoms whose images lie 9.6 Å apart. There, at one mean-value k-point, away from Γ, VASP relaxed 22 defect structures with PBEsol, and then, with r²SCAN, the best at each charge that the defect held. A relaxation stops, often at its first step in the second functional, once it is predicted to gain under 4 meV more in the first or 8 meV in the second, and that gain is counted. One that runs out of steps may have up to 50 meV left. The size correction (after Kumagai and Oba) uses a static permittivity of 8.0 to 8.7 by axis. Of three sites it is on the one that is lowest at a charge of −1, by 0.01 and 0.02 eV in PBEsol. Its other charges were started only there, and on another site its levels may differ.", "Aligned by the mean electrostatic potential, HSE06's valence-band top lies 0.41 eV below r²SCAN's, and its conduction-band bottom 0.14 eV above r²SCAN's, whose gap is 2.67 eV with the supercell's settings. These values leave out spin–orbit coupling, which hardly changes the ground state's gap. Unless it is said below, a deep level stays put while those edges move, so its depth changes by that edge's shift.", "The level (+1/−1) takes more than one electron at once, but there the charge 0 lies 0.01 eV higher with its hole self-trapped (and its self-interaction taken out), so near that a negative U isn't shown.", "At a charge of −1, it has 3 Mg at 2.03 Å and 1 Hg at 2.19 Å, where S had 3 Mg at 2.45 Å and 1 Hg at 2.57 Å. At a charge of +1, it has 1 S at 1.80 Å and 3 Mg at 2.08 Å, where S had 3 Mg at 2.45 Å and 1 Hg at 2.57 Å (of which 1 Hg is now 4.31 Å away), and lies 1.1 Å off the site, and one S atom has moved 1.2 Å towards the defect's site. At a charge of +2, with one unpaired electron and 88% of the atoms' spin on one N and one S, it has 1 S at 1.67 Å and 3 Mg at 2.19 to 2.22 Å, where S had 3 Mg at 2.45 Å and 1 Hg at 2.57 Å (of which 1 Hg is now 4.41 Å away), and lies 1.2 Å off the site, and one S atom has moved 1.4 Å towards the defect's site. At a charge of +3, it has 1 S at 1.66 Å and 3 Mg at 2.06 to 2.17 Å, where S had 3 Mg at 2.45 Å and 1 Hg at 2.57 Å (of which 1 Hg is now 4.16 Å away), and lies 0.9 Å off the site, and one S atom has moved 2.1 Å towards the defect's site, and two S have formed a bond of 2.17 Å.", "These energies put the crystal 29 meV per atom above its competing phases of other formulas, which is within the functional's error, so it is taken as level with them, which narrows the chemical potentials' range or fixes them.", "The following capture's numbers are only for information, and aren't settled, since one of its two states is never stable. At a charge of 0 the defect can capture an electron from the conduction-band bottom, which frees 2.13 eV. The atoms then move, by 3.2 amu^½ Å in mass-weighted distance, and give 0.54 eV to phonons, so the emission peaks at 1.59 eV. Of that relaxation, 0.18 eV is the correction for the cell's size, mostly for the ions' polarisation beyond it. The motion and its forces are only those within the cell. By the forces that set off that motion, the phonons' mean energy is 42 meV, and so the Huang–Rhys factor is 13. That makes the band 0.36 eV wide at half its height in the cold, and 0.43 eV at 300 K. The two states' parabolas cross 1.2 eV up, which is the classical barrier to capture without light. Any error in HSE06's gap passes into these energies. This capture is at the level (0/−1), 1.09 eV above the valence-band top and 2.13 eV below the conduction-band bottom. That isn't among the levels above, since the state at a charge of 0 misses being stable by 0.01 eV where it comes nearest. In that state the hole traps itself. 60% of its orbital is on one N, with 11% on one Hg and 7% on one S nearby. The N's 3 bonds to Mg, of 2.03 Å, lengthen by between 0.09 and 0.13 Å, and its bond to Hg, of 2.19 Å, shortens by 0.01 Å.", "That near the valence-band top, and at so high a charge, (+3/+2) may not lie in the gap at all, given the error of the correction for the cell's size.", "With the Fermi level at the valence-band top, the formation energy is 4.17 eV at a charge of 0. By these runs that charge is never stable.", "The level (+3/+2) lies inside r²SCAN's own valence band, and would leave the gap if it moved with that edge to HSE06's. By this method, the last hole at a charge of +3 is bound hardly more deeply, if at all, than one that traps itself in the perfect crystal, which gains 0.28 eV with its self-interaction avoided. So it may belong or pass to the host, and that charge may not be stable. Only the nearest neighbours are listed, so longer bonds may be left out. HSE06 often makes so wide a gap too narrow, by a few tenths of an eV or, in the widest, by over 2 eV, so levels may lie further from one edge or both than is given, and one just inside the true gap may be missed. The edges' error also passes into the formation energies of charged states, and of those with a shallow or localised carrier."]}, "run_times": {"this_property": ["Our DFT code, r²SCAN single point (16 atoms, 36 k-points): 15 s on 4 vCPUs (AMD EPYC).", "Our DFT code, HSE06 single point (16 atoms, 36 k-points): 96 s on 16 vCPUs (AMD EPYC).", "Our DFT code, r²SCAN single point with band energies (16 atoms, 54 k-points, bands at 4 k-points): 17 s on 4 vCPUs (AMD EPYC).", "Our DFT code, r²SCAN DFPT Γ-point phonons, permittivity and Born charges with their ground state (16 atoms, 48 k-points, further k-points of its own for the field's response): 66 s on 16 vCPUs (AMD EPYC).", "pydefect, finite-size charge corrections, 32 runs: 2 to 3 s each on 4 vCPUs, summing to 72 s.", "Its runs, timed or not, include those on the perfect crystal, and any on an element, but not those behind its hull of competing phases."]}}